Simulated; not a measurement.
{"material": "amorphous Ti₀.₉Y₀.₁O₁.₉₅ on Si", "family": "amorphous insulators on silicon, germanium and other cubic channels", "design": {"channel": "Si", "host": "Ti", "guest": "Y", "share": 0.1, "nitrogen": 0}, "what": "one periodic stack of amorphous Ti₀.₉Y₀.₁O₁.₉₅ and Si(001), with two interfaces", "formula": "Ti35Y4O92Si88", "method": "A stack is periodic, with two abrupt interfaces on Si(001), and has no native oxide, interlayer, hydrogen or fixed charge. The insulator has just enough extra anions to take the electrons of the faces' cut bonds. The insulator was melted and quenched between the faces by the learned potential PET-MAD, with every mass set to 25 u, under restraints that keep the channel whole, its back bonds free of anions, the anions apart and the film unpolarised. Then r²SCAN relaxed it for up to about eight steps at one k-point, with the channel's inner planes held, and lined up the two sides by the potentials at their atoms. The insulator's edges are medians over 6 cells of the glass alone, which PET-MAD quenched and r²SCAN relaxed. They are from PBE0 with 1/ε∞ of exact exchange, in one snapshot of PET-MAD's zero-point and 300 K vibrations. The channel's edges are HSE06's at r²SCAN's lattice, with the valence edge raised as spin–orbit coupling raises r²SCAN's. The code is our DFT code, but for the channel's lattice and spin–orbit shift and the glass's ε∞, which are VASP's.", "check_against_measurements": {"summary": "This method failed its check, against internal photoemission from one group on 12 channels and photoemission from seven groups on silicon. Between channels, a change in the insulator's conduction edge over the channel's valence edge was 0.68 eV off (root mean square), where 0.5 was allowed and predicting no change gives 0.70. A change of insulator was 0.69 eV off for electrons, against 0.64, and 0.87 for holes, against 0.92. Without silica, both were about twice as far off as predicting no change. Against internal photoemission, the conduction edges of insulators other than silica lay 0.5 eV too low on silicon, on average, and 0.5 eV too high on germanium. Barriers for holes were 0.7 eV too high on average, and Al₂O₃'s and HfO₂'s on silicon 0.9 to 2.3 eV too high. Nine of the alloy channels weren't compared, SiGe among them. The channel's gap, which the barrier for electrons subtracts, is unchecked, as are the density, the permittivity and the bonds.", "properties": {}}, "caveats": ["The potential feels no long-range field, and it sets where the ions near the interface end up, and so the interface's dipole. Melting eight pairs again in r²SCAN moved their mean barriers by up to 0.7 eV, and the standard errors leave that out.", "A stack has a gap if r²SCAN gives it over 0.3 eV at its one k-point. The others are averaged in, and the mean is unsound if they are the majority.", "By our own rule, a cell is partly crystallised if its cations' strongest Bragg peak is over half a perfect crystal's. Glassy ones have 0.15 to 0.4 of it, and some lie between.", "The hybrid's gaps of these glasses can miss those of real films by about 2 eV either way. Silica's is 9.9 eV against a measured 8.9 (Afanas'ev and Stesmans, 2000)."], "against_photoemission": "This very pair wasn't compared. In the check's TiO₂ on Si, the barrier for holes is 1.13 eV above one group's measured value. This design may miss by another amount.", "this_stack": {"electron_barrier_ev": 0.198, "hole_barrier_ev": 3.344, "r2scan_gap_at_one_k_point_ev": 0.491}, "mean_of_all_stacks": {"electron_barrier_ev": 0.169, "hole_barrier_ev": 3.373, "percent_with_a_gap": 70.0}, "partly_crystallised": false, "strongest_bragg_peak_of_the_cations": 0.209, "mean_atom_of_the_channel_faces": {"bonds_to_insulator_anions": 2.0, "bonds_to_insulator_cations": 0.0, "bonds_along_the_face": 0.0, "share_with_under_four_bonds": 0.0}, "largest_force_left_ev_angstrom": 0.326, "quench_ps": 13.8, "structure_from_learned_potential": {"lattice_angstrom": [[10.88, 0.0, 0.0], [0.0, 10.88, 0.0], [0.0, 0.0, 31.444]], "sites_fractional": [["Si", 0.0302, 0.019, 0.4272], ["Si", 0.2396, 0.23, 0.43], ["Si", 0.9748, 0.476, 0.4313], ["Si", 0.272, 0.7667, 0.4362], ["Si", 0.4692, 0.9782, 0.4273], ["Si", 0.7794, 0.2593, 0.4346], ["Si", 0.5283, 0.53, 0.4352], ["Si", 0.7365, 0.7367, 0.4363], ["Si", 0.1255, 0.3747, 0.39], ["Si", 0.3693, 0.1204, 0.3844], ["Si", 0.1327, 0.868, 0.3889], ["Si", 0.3804, 0.6279, 0.3912], ["Si", 0.628, 0.3722, 0.394], ["Si", 0.881, 0.1251, 0.3877], ["Si", 0.6257, 0.8723, 0.3906], ["Si", 0.8706, 0.6241, 0.3902], ["Si", 0.003, 0.2519, 0.3451], ["Si", 0.2454, 0.9959, 0.3434], ["Si", 0.9985, 0.7479, 0.3472], ["Si", 0.2528, 0.502, 0.3479], ["Si", 0.5022, 0.2525, 0.3474], ["Si", 0.7498, 0.999, 0.347], ["Si", 0.5013, 0.7505, 0.346], ["Si", 0.7472, 0.4974, 0.347], ["Si", 0.125, 0.125, 0.3027], ["Si", 0.375, 0.375, 0.3027], ["Si", 0.125, 0.625, 0.3027], ["Si", 0.375, 0.875, 0.3027], ["Si", 0.625, 0.125, 0.3027], ["Si", 0.875, 0.375, 0.3027], ["Si", 0.625, 0.625, 0.3027], ["Si", 0.875, 0.875, 0.3027], ["Si", 0.0, 0.0, 0.2595], ["Si", 0.25, 0.25, 0.2595], ["Si", 0.0, 0.5, 0.2595], ["Si", 0.25, 0.75, 0.2595], ["Si", 0.5, 0.0, 0.2595], ["Si", 0.75, 0.25, 0.2595], ["Si", 0.5, 0.5, 0.2595], ["Si", 0.75, 0.75, 0.2595], ["Si", 0.125, 0.375, 0.2162], ["Si", 0.375, 0.125, 0.2162], ["Si", 0.125, 0.875, 0.2162], ["Si", 0.375, 0.625, 0.2162], ["Si", 0.625, 0.375, 0.2162], ["Si", 0.875, 0.125, 0.2162], ["Si", 0.625, 0.875, 0.2162], ["Si", 0.875, 0.625, 0.2162], ["Si", 0.0, 0.25, 0.173], ["Si", 0.25, 0.0, 0.173], ["Si", 0.0, 0.75, 0.173], ["Si", 0.25, 0.5, 0.173], ["Si", 0.5, 0.25, 0.173], ["Si", 0.75, 0.0, 0.173], ["Si", 0.5, 0.75, 0.173], ["Si", 0.75, 0.5, 0.173], ["Si", 0.125, 0.125, 0.1297], ["Si", 0.375, 0.375, 0.1297], ["Si", 0.125, 0.625, 0.1297], ["Si", 0.375, 0.875, 0.1297], ["Si", 0.625, 0.125, 0.1297], ["Si", 0.875, 0.375, 0.1297], ["Si", 0.625, 0.625, 0.1297], ["Si", 0.875, 0.875, 0.1297], ["Si", 0.0027, 0.0021, 0.0849], ["Si", 0.2467, 0.25, 0.0846], ["Si", 0.0018, 0.5004, 0.0862], ["Si", 0.2506, 0.7483, 0.0854], ["Si", 0.498, 0.0051, 0.0861], ["Si", 0.7504, 0.2479, 0.0867], ["Si", 0.5002, 0.5029, 0.0861], ["Si", 0.7449, 0.7527, 0.0866], ["Si", 0.1225, 0.377, 0.0403], ["Si", 0.3725, 0.1244, 0.0408], ["Si", 0.1293, 0.8747, 0.0414], ["Si", 0.3802, 0.629, 0.0409], ["Si", 0.6236, 0.3725, 0.0448], ["Si", 0.8805, 0.1344, 0.0418], ["Si", 0.6245, 0.8842, 0.043], ["Si", 0.8705, 0.6241, 0.0455], ["Si", 0.9726, 0.2823, 0.9944], ["Si", 0.2671, 0.9824, 0.9956], ["Si", 0.9761, 0.767, 0.0035], ["Si", 0.2766, 0.4786, 1.0], ["Si", 0.4831, 0.2707, 0.9998], ["Si", 0.7768, 0.9864, 0.0017], ["Si", 0.4817, 0.7829, 0.9988], ["Si", 0.7609, 0.4833, 0.0026], ["O", 0.4472, 0.5337, 0.5658], ["O", 0.2627, 0.3871, 0.7989], ["O", 0.3083, 0.2785, 0.4726], ["Ti", 0.0886, 0.0937, 0.5124], ["O", 0.9897, 0.7674, 0.8578], ["O", 0.7996, 0.8517, 0.5663], ["O", 0.7884, 0.8965, 0.8386], ["O", 0.3048, 0.3355, 0.5606], ["Ti", 0.6873, 0.5434, 0.7644], ["O", 0.0641, 0.9696, 0.7118], ["O", 0.8068, 0.5684, 0.7267], ["O", 0.9675, 0.0277, 0.5489], ["Ti", 0.9291, 0.6809, 0.9051], ["O", 0.8651, 0.3862, 0.9854], ["Ti", 0.5438, 0.1042, 0.7719], ["O", 0.1359, 0.1246, 0.4479], ["O", 0.687, 0.4563, 0.592], ["O", 0.9682, 0.2483, 0.8243], ["O", 0.9581, 0.7798, 0.6843], ["O", 0.1404, 0.9794, 0.8472], ["O", 0.3166, 0.9256, 0.7736], ["O", 0.0475, 0.3308, 0.7432], ["O", 0.2097, 0.7082, 0.4774], ["O", 0.5502, 0.7127, 0.6279], ["O", 0.6395, 0.0536, 0.8817], ["Ti", 0.995, 0.1801, 0.7745], ["O", 0.3788, 0.3735, 0.9875], ["Ti", 0.4035, 0.3571, 0.5123], ["O", 0.956, 0.0171, 0.7917], ["O", 0.3735, 0.4537, 0.878], ["O", 0.595, 0.0018, 0.5413], ["Ti", 0.3278, 0.3096, 0.8448], ["O", 0.0468, 0.5232, 0.8045], ["O", 0.7432, 0.0303, 0.9536], ["O", 0.0224, 0.2399, 0.5255], ["O", 0.2081, 0.3738, 0.629], ["O", 0.0305, 0.537, 0.4733], ["O", 0.6895, 0.545, 0.9628], ["Ti", 0.7139, 0.291, 0.6093], ["Ti", 0.6602, 0.6607, 0.9213], ["O", 0.8011, 0.6256, 0.638], ["Ti", 0.2921, 0.4934, 0.5906], ["O", 0.6327, 0.6319, 0.4493], ["O", 0.7675, 0.1497, 0.5797], ["Ti", 0.6114, 0.2055, 0.9022], ["O", 0.992, 0.5062, 0.6454], ["O", 0.5513, 0.6449, 0.8769], ["O", 0.3727, 0.8782, 0.9849], ["Ti", 0.4656, 0.1273, 0.6608], ["O", 0.6551, 0.2114, 0.7912], ["Ti", 0.941, 0.1885, 0.5737], ["O", 0.5612, 0.9365, 0.788], ["O", 0.1752, 0.3425, 0.8819], ["Ti", 0.7465, 0.149, 0.6941], ["O", 0.0634, 0.1749, 0.6123], ["Ti", 0.9105, 0.9382, 0.7026], ["O", 0.5046, 0.9554, 0.65], ["O", 0.5463, 0.2262, 0.9553], ["Y", 0.1473, 0.7884, 0.7201], ["Ti", 0.09, 0.6337, 0.5155], ["O", 0.8763, 0.37, 0.4454], ["O", 0.4629, 0.4798, 0.478], ["Ti", 0.2207, 0.2068, 0.5957], ["O", 0.0282, 0.7818, 0.5297], ["Ti", 0.7142, 0.8502, 0.7894], ["O", 0.9898, 0.9774, 0.4745], ["Ti", 0.4363, 0.8153, 0.7608], ["O", 0.5206, 0.0722, 0.4626], ["Ti", 0.6088, 0.1259, 0.5072], ["O", 0.5308, 0.2654, 0.527], ["O", 0.8104, 0.5732, 0.8917], ["Ti", 0.4329, 0.4187, 0.7008], ["Ti", 0.257, 0.0534, 0.8081], ["O", 0.284, 0.1524, 0.8589], ["Ti", 0.1566, 0.4968, 0.6663], ["O", 0.7664, 0.4387, 0.804], ["O", 0.5896, 0.0988, 0.714], ["O", 0.9279, 0.0236, 0.889], ["O", 0.4157, 0.6881, 0.7945], ["O", 0.8127, 0.8784, 0.7456], ["Ti", 0.6382, 0.3413, 0.8274], ["O", 0.7311, 0.3092, 0.8775], ["O", 0.4305, 0.2572, 0.6982], ["Ti", 0.5545, 0.5545, 0.6081], ["O", 0.3731, 0.8763, 0.4473], ["O", 0.752, 0.2943, 0.6653], ["Ti", 0.1079, 0.6647, 0.83], ["O", 0.7993, 0.0166, 0.6619], ["O", 0.0806, 0.5836, 0.7157], ["O", 0.3208, 0.1303, 0.6323], ["O", 0.159, 0.1375, 0.7761], ["O", 0.3472, 0.7809, 0.7058], ["O", 0.7479, 0.1852, 0.4781], ["Y", 0.9163, 0.4192, 0.8535], ["Ti", 0.8759, 0.5148, 0.5985], ["Y", 0.6779, 0.9679, 0.6008], ["O", 0.778, 0.7917, 0.9161], ["O", 0.2715, 0.4598, 0.7143], ["O", 0.2277, 0.5291, 0.9542], ["O", 0.0181, 0.2372, 0.9491], ["Ti", 0.2121, 0.4989, 0.8982], ["O", 0.6809, 0.6886, 0.7927], ["Ti", 0.1414, 0.4478, 0.7599], ["O", 0.4028, 0.1581, 0.7909], ["Y", 0.1192, 0.1318, 0.9028], ["O", 0.8013, 0.8023, 0.4762], ["O", 0.4615, 0.4672, 0.6452], ["O", 0.951, 0.5698, 0.5551], ["Ti", 0.4374, 0.585, 0.8422], ["O", 0.5602, 0.4854, 0.73], ["O", 0.5727, 0.7983, 0.7203], ["O", 0.5513, 0.7427, 0.9555], ["O", 0.2179, 0.0998, 0.5478], ["Ti", 0.9045, 0.6179, 0.6827], ["O", 0.0014, 0.7069, 0.9568], ["O", 0.5302, 0.4671, 0.8132], ["Ti", 0.9771, 0.9393, 0.8391], ["O", 0.8682, 0.1413, 0.7302], ["O", 0.2574, 0.6333, 0.8571], ["Ti", 0.4881, 0.8023, 0.6724], ["O", 0.8793, 0.3404, 0.5939], ["O", 0.2391, 0.6047, 0.6363], ["Ti", 0.7709, 0.9618, 0.8995], ["O", 0.5769, 0.1811, 0.6246], ["O", 0.2099, 0.0395, 0.9535], ["O", 0.8789, 0.8782, 0.9952], ["O", 0.1246, 0.7601, 0.7862], ["O", 0.047, 0.5573, 0.8868], ["O", 0.2004, 0.558, 0.5508], ["Ti", 0.8949, 0.8731, 0.5221], ["O", 0.5063, 0.2653, 0.8625]]}, "structure_after_r2scan": {"lattice_angstrom": [[10.88, 0.0, 0.0], [0.0, 10.88, 0.0], [0.0, 0.0, 31.444]], "sites_fractional": [["Si", 0.024, 0.0179, 0.4274], ["Si", 0.2363, 0.2239, 0.4265], ["Si", 0.9787, 0.4719, 0.4338], ["Si", 0.2689, 0.7585, 0.4335], ["Si", 0.4663, 0.9684, 0.4275], ["Si", 0.7785, 0.2617, 0.4331], ["Si", 0.5288, 0.5274, 0.4355], ["Si", 0.7343, 0.7344, 0.4365], ["Si", 0.1239, 0.3734, 0.3896], ["Si", 0.373, 0.1158, 0.3845], ["Si", 0.1268, 0.8655, 0.3896], ["Si", 0.3808, 0.6222, 0.3907], ["Si", 0.6274, 0.3726, 0.3938], ["Si", 0.8785, 0.1251, 0.3873], ["Si", 0.6254, 0.8695, 0.3908], ["Si", 0.874, 0.6224, 0.3929], ["Si", 0.0017, 0.251, 0.3445], ["Si", 0.2439, 0.9936, 0.344], ["Si", 0.9962, 0.7456, 0.3471], ["Si", 0.2518, 0.4997, 0.3472], ["Si", 0.5022, 0.2516, 0.347], ["Si", 0.7481, 0.9976, 0.3467], ["Si", 0.5005, 0.7487, 0.3458], ["Si", 0.7491, 0.4986, 0.3476], ["Si", 0.125, 0.125, 0.3027], ["Si", 0.375, 0.375, 0.3027], ["Si", 0.125, 0.625, 0.3027], ["Si", 0.375, 0.875, 0.3027], ["Si", 0.625, 0.125, 0.3027], ["Si", 0.875, 0.375, 0.3027], ["Si", 0.625, 0.625, 0.3027], ["Si", 0.875, 0.875, 0.3027], ["Si", 0.0, 0.0, 0.2595], ["Si", 0.25, 0.25, 0.2595], ["Si", 0.0, 0.5, 0.2595], ["Si", 0.25, 0.75, 0.2595], ["Si", 0.5, 0.0, 0.2595], ["Si", 0.75, 0.25, 0.2595], ["Si", 0.5, 0.5, 0.2595], ["Si", 0.75, 0.75, 0.2595], ["Si", 0.125, 0.375, 0.2162], ["Si", 0.375, 0.125, 0.2162], ["Si", 0.125, 0.875, 0.2162], ["Si", 0.375, 0.625, 0.2162], ["Si", 0.625, 0.375, 0.2162], ["Si", 0.875, 0.125, 0.2162], ["Si", 0.625, 0.875, 0.2162], ["Si", 0.875, 0.625, 0.2162], ["Si", 0.0, 0.25, 0.173], ["Si", 0.25, 0.0, 0.173], ["Si", 0.0, 0.75, 0.173], ["Si", 0.25, 0.5, 0.173], ["Si", 0.5, 0.25, 0.173], ["Si", 0.75, 0.0, 0.173], ["Si", 0.5, 0.75, 0.173], ["Si", 0.75, 0.5, 0.173], ["Si", 0.125, 0.125, 0.1297], ["Si", 0.375, 0.375, 0.1297], ["Si", 0.125, 0.625, 0.1297], ["Si", 0.375, 0.875, 0.1297], ["Si", 0.625, 0.125, 0.1297], ["Si", 0.875, 0.375, 0.1297], ["Si", 0.625, 0.625, 0.1297], ["Si", 0.875, 0.875, 0.1297], ["Si", 0.0017, 0.0029, 0.0845], ["Si", 0.2424, 0.252, 0.0855], ["Si", 0.9992, 0.5017, 0.0852], ["Si", 0.2499, 0.7483, 0.0858], ["Si", 0.4975, 0.0053, 0.0871], ["Si", 0.7528, 0.2463, 0.087], ["Si", 0.5004, 0.5032, 0.0872], ["Si", 0.744, 0.7542, 0.0866], ["Si", 0.1208, 0.3774, 0.0387], ["Si", 0.3655, 0.122, 0.0441], ["Si", 0.1257, 0.872, 0.0417], ["Si", 0.383, 0.631, 0.042], ["Si", 0.6218, 0.369, 0.0471], ["Si", 0.8818, 0.1363, 0.0396], ["Si", 0.6244, 0.8878, 0.043], ["Si", 0.8661, 0.6264, 0.0441], ["Si", 0.9699, 0.2857, 0.9912], ["Si", 0.2645, 0.9815, 0.9983], ["Si", 0.9712, 0.7707, 0.0025], ["Si", 0.282, 0.4786, 0.0028], ["Si", 0.477, 0.2651, 0.0053], ["Si", 0.7744, 0.9903, 0.0005], ["Si", 0.4813, 0.7869, 0.0], ["Si", 0.7543, 0.4801, 0.0045], ["O", 0.4702, 0.5552, 0.5897], ["O", 0.2963, 0.3664, 0.8078], ["O", 0.3022, 0.2747, 0.4695], ["Ti", 0.1009, 0.0913, 0.5116], ["O", 0.9972, 0.7433, 0.8549], ["O", 0.8217, 0.8427, 0.5693], ["O", 0.7942, 0.8753, 0.8404], ["O", 0.3144, 0.3601, 0.5585], ["Ti", 0.7211, 0.4953, 0.78], ["O", 0.0795, 0.9175, 0.7135], ["O", 0.832, 0.5185, 0.7377], ["O", 0.0035, 0.0132, 0.5524], ["Ti", 0.9389, 0.6623, 0.9057], ["O", 0.8616, 0.3906, 0.9843], ["Ti", 0.5689, 0.0792, 0.7802], ["O", 0.1353, 0.1185, 0.4462], ["O", 0.6949, 0.4296, 0.5996], ["O", 0.0027, 0.2232, 0.8402], ["O", 0.9692, 0.7264, 0.6854], ["O", 0.1462, 0.9586, 0.8508], ["O", 0.3369, 0.893, 0.7876], ["O", 0.0796, 0.3041, 0.753], ["O", 0.2146, 0.6942, 0.4758], ["O", 0.6104, 0.7326, 0.6335], ["O", 0.6306, 0.0173, 0.8833], ["Ti", 0.0112, 0.168, 0.7864], ["O", 0.38, 0.3706, 0.9888], ["Ti", 0.4024, 0.3461, 0.508], ["O", 0.9614, 0.0056, 0.796], ["O", 0.3906, 0.4444, 0.887], ["O", 0.6468, 0.0162, 0.5466], ["Ti", 0.3453, 0.2935, 0.8565], ["O", 0.0761, 0.4983, 0.8096], ["O", 0.7362, 0.0363, 0.9518], ["O", 0.026, 0.2275, 0.5254], ["O", 0.2529, 0.3705, 0.6316], ["O", 0.0376, 0.5194, 0.4782], ["O", 0.6685, 0.5306, 0.9657], ["Ti", 0.7398, 0.2661, 0.6159], ["Ti", 0.6602, 0.6515, 0.9257], ["O", 0.8036, 0.5765, 0.6473], ["Ti", 0.3105, 0.5101, 0.5944], ["O", 0.631, 0.6301, 0.4505], ["O", 0.8201, 0.1146, 0.6013], ["Ti", 0.6207, 0.1589, 0.9157], ["O", 0.0096, 0.4677, 0.6496], ["O", 0.556, 0.6454, 0.8799], ["O", 0.3724, 0.8815, 0.9847], ["Ti", 0.485, 0.1207, 0.6612], ["O", 0.6721, 0.1805, 0.8074], ["Ti", 0.9692, 0.1677, 0.579], ["O", 0.5803, 0.9082, 0.7928], ["O", 0.1974, 0.3284, 0.8909], ["Ti", 0.7751, 0.1355, 0.7042], ["O", 0.0998, 0.1824, 0.6134], ["Ti", 0.927, 0.8792, 0.7066], ["O", 0.5249, 0.9493, 0.6611], ["O", 0.539, 0.1991, 0.9638], ["Y", 0.1721, 0.7385, 0.713], ["Ti", 0.104, 0.6276, 0.516], ["O", 0.876, 0.3686, 0.447], ["O", 0.4655, 0.4765, 0.4796], ["Ti", 0.2529, 0.2127, 0.5923], ["O", 0.0238, 0.7691, 0.5217], ["Ti", 0.7276, 0.8108, 0.7916], ["O", 0.9812, 0.9846, 0.4757], ["Ti", 0.4508, 0.7913, 0.7675], ["O", 0.5143, 0.0418, 0.4689], ["Ti", 0.6111, 0.1185, 0.506], ["O", 0.5249, 0.2519, 0.5258], ["O", 0.8179, 0.5523, 0.9009], ["Ti", 0.4665, 0.4105, 0.713], ["Ti", 0.2727, 0.0325, 0.8135], ["O", 0.2932, 0.1334, 0.8632], ["Ti", 0.179, 0.468, 0.6719], ["O", 0.7938, 0.3997, 0.8223], ["O", 0.6161, 0.1007, 0.7231], ["O", 0.9308, 0.0003, 0.8917], ["O", 0.4384, 0.6511, 0.7952], ["O", 0.8511, 0.8269, 0.7552], ["Ti", 0.6534, 0.3077, 0.8435], ["O", 0.7413, 0.2659, 0.8941], ["O", 0.457, 0.2587, 0.6934], ["Ti", 0.6068, 0.5596, 0.6244], ["O", 0.3664, 0.8687, 0.446], ["O", 0.7799, 0.276, 0.6704], ["Ti", 0.1246, 0.6472, 0.8289], ["O", 0.8185, 0.9871, 0.6774], ["O", 0.091, 0.5415, 0.7202], ["O", 0.3532, 0.1253, 0.6268], ["O", 0.1701, 0.1037, 0.7795], ["O", 0.3776, 0.7686, 0.7109], ["O", 0.7394, 0.1867, 0.4758], ["Y", 0.9258, 0.3721, 0.881], ["Ti", 0.8957, 0.4894, 0.6024], ["Y", 0.6993, 0.9468, 0.6073], ["O", 0.7818, 0.7761, 0.9177], ["O", 0.2982, 0.4464, 0.7214], ["O", 0.2359, 0.5366, 0.9573], ["O", 0.0003, 0.2536, 0.9413], ["Ti", 0.2261, 0.4924, 0.9027], ["O", 0.706, 0.65, 0.8012], ["Ti", 0.1706, 0.4248, 0.7679], ["O", 0.4213, 0.126, 0.7928], ["Y", 0.1201, 0.1206, 0.9028], ["O", 0.7939, 0.803, 0.4776], ["O", 0.5222, 0.5088, 0.6699], ["O", 0.9741, 0.5624, 0.5635], ["Ti", 0.4523, 0.564, 0.8472], ["O", 0.5936, 0.425, 0.7489], ["O", 0.604, 0.7795, 0.7291], ["O", 0.5558, 0.7452, 0.9575], ["O", 0.2415, 0.1165, 0.544], ["Ti", 0.9184, 0.564, 0.6909], ["O", 0.0054, 0.7104, 0.9561], ["O", 0.5593, 0.4422, 0.828], ["Ti", 0.984, 0.9198, 0.8422], ["O", 0.8753, 0.1641, 0.7454], ["O", 0.2692, 0.6171, 0.8598], ["Ti", 0.5249, 0.792, 0.6803], ["O", 0.8911, 0.3232, 0.5883], ["O", 0.2414, 0.6003, 0.6483], ["Ti", 0.7706, 0.9379, 0.8986], ["O", 0.6017, 0.1607, 0.6245], ["O", 0.2014, 0.044, 0.9576], ["O", 0.877, 0.8836, 0.991], ["O", 0.1598, 0.7174, 0.7811], ["O", 0.0552, 0.537, 0.8928], ["O", 0.2244, 0.5917, 0.557], ["Ti", 0.8963, 0.8699, 0.5207], ["O", 0.5166, 0.2388, 0.8754]]}, "definitions": "The barrier for holes is the channel's valence edge less the insulator's, and that for electrons is the insulator's conduction edge less the channel's. By our own rule, the glass's valence edge passes over one filled level for every 20 anions, which in oxides usually puts it 0.2 to 0.7 eV under the highest, and with nitrogen can put it further. Its conduction edge passes over up to as many empty levels that are spread over fewer than ten atoms.", "run_times": ["r²SCAN and HSE06 on the channel's crystal in our DFT code (8 atoms): 26 s on 16 vCPUs (Intel Xeon).", "melt, quench and vibrations of the glass with PET-MAD, 6 runs (106 atoms): 1,101 to 1,842 s each on 4 vCPUs (AMD EPYC, Intel Xeon).", "r²SCAN relaxation of the glass in our DFT code, 6 runs (106 atoms): 194 to 820 s each on 16 vCPUs (Intel Xeon).", "levels of the glass in our DFT code, once with HSE06 and twice with dielectric-dependent PBE0, 6 runs (106 atoms): 251 to 844 s each on 16 vCPUs (AMD EPYC, Intel Xeon).", "melt and quench of the insulator on the channel with PET-MAD, 10 runs (219 atoms): 525 to 1,972 s each on 16 vCPUs (AMD EPYC, Intel Xeon).", "r²SCAN relaxation of the stack in our DFT code, 10 runs (219 atoms): 148 to 426 s each on 16 vCPUs (AMD EPYC, Intel Xeon)."]}